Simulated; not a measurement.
{"formula": "Sr2GaGeP", "space_group": "P2_1/m", "property": "effective masses", "method": {"name": "r²SCAN+rVV10 without spin–orbit coupling or phonons, as the bare bands' conductivity masses, averaged over each edge's carriers at 300 K", "program": "The DFT code and BoltzTraP2 26.3.1"}, "notes": ["A carrier's mass is the harmonic mean over directions.", "The distance to the next band is the least at one k-point, among the states within 0.1 eV of the edge.", "Coordinates of k are in the reciprocal axes of the conventional cell."], "caution": "Some of these results are doubtful; see the notes after them.", "values": {"electron_mass_mₑ": 0.48, "electron_masses_by_direction_mₑ": {"along b": 0.31, "at 20° from [101]": 0.44, "at 7° from [10−1]": 1.3}, "electron_density_of_states_mass_mₑ": 1.6, "effective_density_of_conduction_states_at_300_K_per_cm3": 5.1e+19, "conduction_bottom_at": "near k = (0.31, 0.46, −0.22)", "distance_to_the_next_conduction_band_eV": 0.0, "hole_mass_mₑ": 0.21, "hole_masses_by_direction_mₑ": {"along b": 0.081, "at 7° from the normal to the ab plane": 0.72, "at 7° from a": 1.4}, "hole_density_of_states_mass_mₑ": 0.4, "effective_density_of_valence_states_at_300_K_per_cm3": 6.3e+18, "valence_top_at": "Γ", "distance_to_the_next_valence_band_eV": 0.58}, "structure": {"cell": {"a": 7.449, "b": 4.237, "c": 9.319, "beta": 107.41}, "sites": [["Sr", "2e", 0.1858, 0.25, 0.4024], ["Sr", "2e", 0.2316, 0.25, 0.9653], ["Ga", "2e", 0.5038, 0.25, 0.7346], ["Ge", "2e", 0.6855, 0.25, 0.301], ["P", "2e", 0.8239, 0.25, 0.8232]], "relaxed_in": "r²SCAN+rVV10", "starting_structure": "a calculated one, made by putting other elements into a structure from the Materials Project or the Crystallography Open Database and relaxing it with the learned potential PET-OMat"}, "ground_state": {"method": "r²SCAN+rVV10", "program": "dft", "energy_above_hull_meV_per_atom": 47, "magnetic_order": "none"}, "notes_on_the_results": {"notes": ["The gap of these bands, 0.12 eV, is well under HSE06's with spin–orbit coupling, 0.39, so a light band's mass is probably too light.", "The remaining notes are on the crystal's structure and ground state.", "In r²SCAN+rVV10, a gap as narrow as this crystal's is often half the real one, or less."], "on_the_method": {"known_error": "These bands' gap is far from HSE06's, which our tests don't cover, and a light band's mass can then be off by a factor of two or more."}}, "run_times": {"this_property": ["r²SCAN+rVV10 single point with band energies, 6 runs (10 atoms, 90 k-points): from 9 s (bands at 59 k-points) to 16 s (bands at 320 k-points) on 16 vCPUs (AMD EPYC), summing to 72 s.", "r²SCAN+rVV10 single point with band energies (10 atoms, 90 k-points, bands at 1 k-point): 14 s on 4 vCPUs (AMD EPYC).", "BoltzTraP2, band interpolation and Boltzmann transport (10 atoms, 3 bands, 628 irreducible k-points): 36 s on 4 vCPUs (AMD EPYC).", "Together these used 23 vCPU-minutes."]}}